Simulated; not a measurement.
{"formula": "Fe3Co4", "space_group": "R-3m", "property": "optical response and colour of a metal", "method": {"name": "r²SCAN", "program": "dft", "known_error": "In our tests on 21 metals, its reflectance near 633 nm missed the measured one by 4 percentage points in the median, but by 19 to 28 in copper, TiN and AuAl₂, and in an earlier test by 38 in VN."}, "notes": ["The spectrum is that of independent particles, without local fields or spin–orbit coupling. The free electrons' damping isn't calculated, but taken as 0.1 eV. The transitions between bands are smeared by 0.1 eV, and their lifetimes, which would smooth peaks and dips, are left out.", "A reflectance is a flat surface's at normal incidence, and the colour is that of its mirror reflection in daylight. They and ε are means over polarisations. The film is free-standing and has that mean ε, and the sunlight is AM1.5G. The sphere is far smaller than the wavelength, and a value for a range is a mean over photon energy. The dip is the lowest clear local minimum from 390 to 750 nm, and its place is only rough.", "These are the figures of the magnetic order that is given, and can change much with that order. The plasma energy and colour can be far off if the moments are false.", "The lowest plasmon is taken as the first energy at which ε₁ rises through zero with an ε₂ under 2, or under 5 if that zero is sharp. The strongest peak of energy loss can lie far higher.", "The remaining notes are on the crystal's structure and ground state.", "r²SCAN puts the magnetic metals Cr, Fe and Co too low in energy beside many of their compounds, so one that has been made can seem unstable, most of all where that element is among its competing phases.", "r²SCAN can give a metal moments that are too large, or that the real one lacks, and can choose the wrong order."], "caution": "The crystal's structure or ground state is in some doubt; see the notes after the results.", "values": {"unscreened_plasma_energy_of_free_electrons_eV": 6.91, "least_unscreened_plasma_energy_over_polarisations_eV": 6.75, "polarisation_of_plasmon_and_onset": "none, as they are those of the mean ε", "lowest_plasmon_eV": 6.95, "interband_onset_eV": null, "reflectance_percent": {"450 nm": 55, "550 nm": 54, "633 nm": 57, "650 nm": 58}, "permittivity_at_633_nm": {"ε1": -4.2, "ε2": 18}, "dip_in_reflectance": {"wavelength_nm": 520, "reflectance_percent": 52}, "interband_ε2": {"0.5 eV": 56, "0.75 eV": 29, "1 eV": 18, "1.25 eV": 19, "1.5 eV": 20, "2 eV": 17, "3 eV": 17, "5 eV": 5.5}, "plasmonic_quality_−ε1/ε2_at_633_nm": 0.23, "colour_CIELAB": {"L*": 79, "a*": 3, "b*": 0, "C*": 3}, "sunlight_absorbed_by_an_opaque_piece_percent": 34, "daylight_through_a_10_nm_film_percent": 25, "width_of_hyperbolic_range_eV": 0.0, "absorption_of_a_small_sphere_in_water_um2_per_um3": {"400 to 700 nm": 15, "700 to 1350 nm": 5.1}, "mean_interband_ε2_from_800_to_2500_nm": 26}, "structure": {"cell": {"a": 3.994, "c": 17.133}, "sites": [["Fe", "3a", 0, 0, 0], ["Fe", "6c", 0, 0, 0.2853], ["Co", "6c", 0, 0, 0.1437], ["Co", "6c", 0, 0, 0.4288]], "relaxed_in": "r²SCAN", "starting_structure": "a calculated one from the Alexandria database"}, "ground_state": {"method": "r²SCAN", "program": "dft", "energy_above_hull_meV_per_atom": 87, "magnetic_order": "ferromagnetic"}, "notes_on_the_results": {"notes": ["The free electrons' plasma energy is 6.91 eV (7.0 across c and 6.7 along c). With the transitions between bands, the lowest plasmon lies at 6.95 eV, where the mean ε₁ rises through zero and ε₂, with the free electrons' part, is 2.8. With such a loss a zero counts only if its width is under a fifth of its energy, and this one's width is 1.28 eV. By axis, the lowest plasmons are: 6.96 eV across c and none under 8 eV (a zero at 2.45 eV is too damped) along c.", "Up to 8 eV, the mean ε₂ of the transitions between bands has a local peak of 6.7 at 7.5 eV. It is already over 1 at 0.3 eV, the lowest energy that is looked at, so no onset is given. A clear window, in which it stays under 1 just above the plasmon, is looked for only where the plasmon lies under 5 eV.", "The absorption of a small sphere of it in water has no strong, clear peak between 0.5 and 5 eV, but rises to 89 μm² per μm³ by 5 eV. The sphere's plasmon needs ε₁ near −3.5 and a small ε₂.", "From 2.46 eV to 2.57 eV, ε₁ is negative for one polarisation and positive for another, and that is the widest of several such stretches. But to count as hyperbolic it has to be larger in size than ε₂ in both, and no such range is 0.05 eV wide. Within that stretch it comes nearest at 2.52 eV, where ε is −1.3 + 19i across c and 0.16 + 17i along c.", "The remaining notes are on the crystal's structure and ground state.", "The crystal lies 87 meV per atom above another structure of this formula, one from Alexandria in space group I4/mmm."]}, "run_times": {"this_property": ["r²SCAN single point with independent-particle optics (7 atoms, 1,323 k-points, 130 bands, k·p interpolation between the k-points, spin-polarised): 7.4 min on 4 vCPUs (Intel Xeon)."]}}